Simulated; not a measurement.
{"material": "amorphous SiO₂/largely crystalline HfO₂ with an oxide layer of 75% Sr and 25% In", "family": "dipole layers between amorphous silica and largely crystalline hafnia", "design": {"dopant": "Sr", "codopant": "In", "share": 25}, "added_cations_1e14_per_cm2": {"In": 1.81, "Sr": 5.44}, "method": "Learned potentials made this structure. NEP89 quenched the two films, and PET-MAD relaxed them, and then, with every mass set to 25 u, melted the middle of the stack at 5000 K, held it at 3200 K for 4.5 ps, cooled it to 1400 K in 9 ps and then to 100 K, and relaxed it. r²SCAN at 500 eV (PAW, Γ point, dipole correction) then relaxed it for up to 12 steps, towards 0.12 eV/Å. Atoms tagged 0 stayed where the potentials put them, and those tagged 2 moved as one body. The undoped stacks' and crystalline oxides' values were calculated beforehand in the DFT code, with the same PAW files. A threshold shift is the vacuum step of a blank, which is the same stack with a layer of HfO₂, less this stack's.", "check_against_measurements": "This method missed its check: for six elements, differences between mean shifts were 0.32 V off, where 0.25 was allowed and predicting no change gives 0.44. That supports a large change's direction, and not its size. The other quantities are unchecked. No measured shift was compared for In. Measured with Sr alone, in other stacks: the most negative of five caps of unknown dose (Kirsch et al., Applied Physics Letters, 2008), whose shifts were 0.25 to 0.6 V in size (Sivasubramani et al., VLSI Symposium 2007).", "limits": "There is no silicon channel, gate metal or fixed charge, and the layer was put at the interface by hand. The potentials have no explicit long-range electrostatics. PET-MAD's energies favour large dipoles more than r²SCAN's do, so it probably exaggerates differences between layers. The slab's free faces can set its gap. The melt's height is fixed by an assumed volume for each oxide, which the added thickness mostly repeats.", "note": "This is one small glass. Its step scatters from glass to glass by 0.6 to 1.2 V, depending on the layer, so only the mean of many is a prediction. A state's shares are as the DFT code divides it among the atoms, and another division would give other shares.", "zero_of_the_shifts": "The blank only adds HfO₂ to HfO₂, which should shift nothing, yet its vacuum step lies 0.26 ± 0.05 V from that of the stack with no layer, for an unknown cause. So the zero of these shifts is unsure by about that much, and those from the blank were mostly more negative than the measured ones.", "threshold_shift_of_all_cells_V": {"mean": -1.067, "standard_error": 0.08, "cells": 127, "mean_from_the_stack_with_no_layer": -0.805}, "r2SCAN": {"vacuum_step_hafnia_less_silica_eV": -0.188, "slab_gap_eV": 3.35, "highest_filled_state_shares": {"O": 0.96, "Si": 0.0, "Hf": 0.02, "Sr": 0.01, "In": 0.0}, "lowest_empty_state_shares": {"O": 0.6, "Si": 0.09, "Hf": 0.02, "Sr": 0.05, "In": 0.24}, "threshold_shift_V": -1.439, "largest_force_left_eV_per_angstrom": 0.118, "dopants": {"In": {"effective_coordination_number": 4.39, "oxygen_bond_angstrom": 2.093, "share_of_its_oxygens_on_Si": 0.7, "share_of_its_oxygens_on_Hf": 0.4}, "Sr": {"effective_coordination_number": 4.86, "oxygen_bond_angstrom": 2.513, "share_of_its_oxygens_on_Si": 0.58, "share_of_its_oxygens_on_Hf": 0.5}}, "Si_O_Si_bridges": 41, "oxygens_on_one_Si": 14, "O_O_bonds": 0}, "structure_from_the_learned_potentials": {"cell_angstrom": [10.5, 10.5, 29.0], "elements": "O O O Si O Si Si Si O O O O O O Si O Si Si O O O O O O Si O Si O O Si Si Si O Si O O O Si Si O O O O O O O O Si O O O Si O Si O O O O O O Si O Si O Si O Si O Si O Si O O O O O O O Hf O O O O O O Hf Hf Hf O Hf O Hf O O Hf O O O O O O O O O O Hf O O Hf O O O O Hf O Hf Hf O O O O Hf O Hf O O Hf O O O Hf Hf O O Hf Hf Hf Hf O Hf Hf O O Hf O O Sr O In O Sr Sr Sr In O O Sr Sr O O O", "tags": "10100011111111100111100011000101010111110011101110101110000000100111000011211211212212221111122212121121122211221111222221211221111121222221222111111111111111111", "positions_angstrom": [[5.421, 7.888, 11.455], [4.009, 0.845, 5.775], [0.946, 0.34, 11.447], [4.506, 9.771, 5.89], [3.148, 3.468, 6.242], [2.521, 4.906, 6.839], [3.122, 4.966, 9.815], [9.194, 2.936, 9.262], [3.398, 9.518, 11.582], [9.221, 6.525, 12.235], [9.421, 1.833, 12.311], [9.666, 8.27, 10.353], [1.915, 5.609, 10.578], [6.889, 6.458, 13.54], [5.417, 1.475, 12.408], [4.399, 2.02, 8.135], [7.486, 9.611, 6.081], [3.877, 1.982, 9.692], [4.509, 1.779, 13.639], [2.893, 0.689, 9.808], [3.51, 6.131, 18.151], [7.993, 0.663, 5.94], [10.472, 0.589, 6.325], [8.596, 8.468, 5.667], [4.985, 9.439, 11.204], [7.048, 6.012, 10.884], [9.773, 7.464, 6.223], [3.448, 8.718, 5.179], [9.188, 4.302, 8.352], [2.129, 10.034, 10.63], [3.411, 1.947, 6.838], [7.769, 5.8, 12.343], [0.634, 7.739, 5.334], [0.442, 1.919, 11.575], [2.069, 1.305, 7.496], [8.674, 9.066, 12.669], [2.219, 7.951, 16.226], [9.781, 8.063, 11.986], [1.2, 9.209, 16.273], [7.996, 2.958, 10.366], [2.666, 6.396, 6.131], [0.243, 10.16, 8.72], [0.712, 8.106, 12.662], [3.105, 3.339, 10.032], [1.326, 2.729, 12.602], [9.349, 5.873, 6.15], [5.574, 9.86, 9.774], [5.639, 9.298, 15.857], [1.677, 8.649, 9.881], [8.902, 1.745, 8.218], [4.997, 1.833, 10.876], [9.834, 4.478, 6.864], [4.56, 5.548, 10.401], [8.134, 2.785, 11.966], [0.058, 2.638, 10.136], [1.863, 9.152, 7.019], [10.144, 7.732, 7.8], [6.03, 9.548, 5.308], [9.42, 3.087, 6.059], [0.948, 4.583, 7.013], [9.185, 1.55, 6.618], [3.348, 5.159, 8.196], [5.674, 6.669, 10.314], [7.209, 9.273, 7.644], [2.166, 7.961, 5.905], [6.911, 2.078, 12.724], [0.172, 8.579, 9.136], [8.272, 4.268, 12.609], [1.078, 0.036, 7.38], [4.611, 9.432, 7.488], [5.838, 8.989, 8.442], [5.655, 7.423, 8.831], [8.113, 7.569, 19.231], [5.057, 8.99, 14.361], [1.692, 4.269, 23.769], [5.881, 0.88, 20.204], [6.072, 9.495, 18.533], [4.131, 0.76, 23.819], [6.061, 5.882, 15.797], [5.966, 2.5, 18.061], [1.727, 2.523, 21.812], [6.579, 4.126, 15.478], [1.691, 0.769, 23.765], [6.944, 7.764, 23.77], [0.779, 0.74, 20.087], [5.568, 4.264, 22.296], [0.32, 4.266, 22.293], [8.237, 6.012, 23.393], [0.463, 7.796, 20.128], [7.167, 2.652, 19.718], [3.423, 2.085, 18.811], [1.742, 6.015, 19.579], [3.452, 3.935, 16.683], [4.134, 4.262, 23.82], [5.568, 0.762, 22.297], [9.381, 0.765, 23.821], [0.518, 4.335, 20.221], [1.729, 9.514, 21.811], [5.941, 5.609, 17.944], [9.384, 4.264, 23.819], [1.267, 4.81, 15.028], [2.922, 7.706, 19.944], [9.7, 2.517, 22.003], [9.134, 1.514, 16.314], [8.842, 9.678, 18.128], [8.235, 9.512, 23.395], [9.705, 9.517, 22.006], [4.452, 2.512, 22.006], [7.582, 9.537, 19.689], [2.966, 4.338, 19.786], [6.978, 6.015, 21.81], [9.703, 6.015, 22.0], [0.939, 5.833, 17.763], [4.405, 4.121, 18.407], [3.492, 9.725, 18.728], [9.92, 0.914, 18.012], [8.234, 2.514, 23.396], [4.453, 9.511, 22.003], [6.98, 9.509, 21.812], [6.943, 4.266, 23.766], [1.693, 7.763, 23.763], [4.835, 0.716, 18.459], [1.729, 6.011, 21.807], [2.493, 5.753, 16.27], [8.474, 1.122, 19.502], [4.454, 6.012, 22.003], [0.317, 0.768, 22.296], [5.377, 7.953, 16.716], [5.086, 0.219, 16.433], [5.767, 4.221, 20.19], [1.682, 9.333, 19.702], [1.658, 2.717, 19.687], [9.385, 7.762, 23.816], [0.972, 9.904, 17.768], [0.32, 7.763, 22.291], [5.572, 7.762, 22.296], [2.984, 6.011, 23.392], [2.983, 2.514, 23.394], [4.133, 7.761, 23.82], [7.104, 5.9, 19.611], [2.985, 9.511, 23.394], [6.977, 2.513, 21.813], [6.94, 0.763, 23.766], [4.507, 7.885, 18.658], [1.632, 10.363, 15.193], [7.279, 9.394, 15.472], [9.681, 4.434, 16.915], [5.822, 10.334, 12.263], [8.617, 8.089, 16.938], [10.218, 8.727, 15.787], [2.55, 2.42, 14.88], [2.858, 8.273, 13.86], [9.83, 0.072, 14.29], [6.865, 8.569, 13.456], [5.695, 7.492, 20.184], [4.106, 6.156, 15.084], [0.844, 5.17, 12.624], [6.704, 1.908, 15.596], [0.551, 2.583, 18.039], [8.228, 4.267, 19.166], [8.042, 6.348, 16.233]]}, "structure_after_r2SCAN": {"cell_angstrom": [10.5, 10.5, 29.0], "elements": "O O O Si O Si Si Si O O O O O O Si O Si Si O O O O O O Si O Si O O Si Si Si O Si O O O Si Si O O O O O O O O Si O O O Si O Si O O O O O O Si O Si O Si O Si O Si O Si O O O O O O O Hf O O O O O O Hf Hf Hf O Hf O Hf O O Hf O O O O O O O O O O Hf O O Hf O O O O Hf O Hf Hf O O O O Hf O Hf O O Hf O O O Hf Hf O O Hf Hf Hf Hf O Hf Hf O O Hf O O Sr O In O Sr Sr Sr In O O Sr Sr O O O", "tags": "10100011111111100111100011000101010111110011101110101110000000100111000011211211212212221111122212121121122211221111222221211221111121222221222111111111111111111", "positions_angstrom": [[5.448, 7.87, 11.426], [4.009, 0.845, 5.775], [0.928, 0.302, 11.396], [4.506, 9.771, 5.89], [3.148, 3.468, 6.242], [2.521, 4.906, 6.839], [3.106, 4.961, 9.812], [9.184, 2.937, 9.254], [3.406, 9.485, 11.551], [9.201, 6.492, 12.174], [9.408, 1.786, 12.243], [9.651, 8.251, 10.31], [1.88, 5.602, 10.541], [6.841, 6.377, 13.44], [5.415, 1.453, 12.367], [4.399, 2.02, 8.135], [7.486, 9.611, 6.081], [3.867, 1.98, 9.687], [4.489, 1.723, 13.588], [2.895, 0.677, 9.8], [3.402, 5.995, 17.999], [7.993, 0.663, 5.94], [10.472, 0.589, 6.325], [8.596, 8.468, 5.667], [4.996, 9.419, 11.196], [7.048, 5.955, 10.808], [9.773, 7.464, 6.223], [3.448, 8.718, 5.179], [9.188, 4.302, 8.352], [2.138, 10.009, 10.613], [3.411, 1.947, 6.838], [7.761, 5.749, 12.27], [0.634, 7.739, 5.334], [0.433, 1.879, 11.527], [2.069, 1.305, 7.496], [8.64, 9.022, 12.594], [2.115, 7.811, 16.076], [9.759, 8.026, 11.935], [1.107, 9.076, 16.097], [7.97, 2.939, 10.331], [2.666, 6.396, 6.131], [0.243, 10.16, 8.72], [0.698, 8.074, 12.577], [3.085, 3.333, 10.015], [1.324, 2.669, 12.555], [9.349, 5.873, 6.15], [5.574, 9.858, 9.765], [5.514, 9.191, 15.74], [1.69, 8.635, 9.837], [8.902, 1.745, 8.218], [5.005, 1.84, 10.843], [9.834, 4.478, 6.864], [4.532, 5.55, 10.404], [8.126, 2.749, 11.927], [0.055, 2.64, 10.108], [1.863, 9.152, 7.019], [10.144, 7.732, 7.8], [6.03, 9.548, 5.308], [9.42, 3.087, 6.059], [0.948, 4.583, 7.013], [9.185, 1.55, 6.618], [3.348, 5.159, 8.196], [5.67, 6.645, 10.294], [7.209, 9.273, 7.644], [2.166, 7.961, 5.905], [6.901, 2.064, 12.688], [0.178, 8.576, 9.127], [8.306, 4.234, 12.549], [1.078, 0.036, 7.38], [4.611, 9.432, 7.488], [5.838, 8.989, 8.442], [5.655, 7.423, 8.831], [7.983, 7.423, 19.01], [5.007, 8.901, 14.21], [1.575, 4.137, 23.578], [5.758, 0.737, 20.013], [5.98, 9.386, 18.284], [4.014, 0.628, 23.628], [5.956, 5.74, 15.622], [5.858, 2.366, 17.876], [1.61, 2.39, 21.622], [6.437, 3.997, 15.233], [1.574, 0.636, 23.575], [6.827, 7.631, 23.579], [0.647, 0.615, 19.889], [5.452, 4.131, 22.105], [0.203, 4.133, 22.103], [8.12, 5.88, 23.203], [0.345, 7.664, 19.936], [7.048, 2.513, 19.54], [3.306, 1.975, 18.619], [1.624, 5.885, 19.41], [3.375, 3.827, 16.512], [4.017, 4.13, 23.629], [5.451, 0.629, 22.106], [9.264, 0.632, 23.631], [0.397, 4.204, 20.023], [1.612, 9.381, 21.621], [5.835, 5.465, 17.754], [9.267, 4.132, 23.628], [1.134, 4.671, 14.934], [2.806, 7.581, 19.77], [9.583, 2.384, 21.813], [9.048, 1.372, 16.155], [8.786, 9.529, 18.003], [8.118, 9.379, 23.204], [9.588, 9.385, 21.815], [4.335, 2.379, 21.815], [7.443, 9.401, 19.504], [2.849, 4.207, 19.622], [6.862, 5.882, 21.619], [9.586, 5.882, 21.809], [0.829, 5.718, 17.593], [4.298, 3.998, 18.257], [3.382, 9.61, 18.582], [9.828, 0.773, 17.868], [8.117, 2.381, 23.206], [4.336, 9.378, 21.813], [6.863, 9.376, 21.622], [6.826, 4.134, 23.575], [1.576, 7.63, 23.572], [4.702, 0.6, 18.281], [1.613, 5.878, 21.616], [2.397, 5.623, 16.126], [8.342, 0.991, 19.312], [4.337, 5.879, 21.812], [0.201, 0.635, 22.105], [5.188, 7.825, 16.537], [4.916, 0.114, 16.263], [5.648, 4.091, 19.999], [1.56, 9.196, 19.526], [1.544, 2.591, 19.505], [9.268, 7.63, 23.625], [0.88, 9.775, 17.585], [0.204, 7.631, 22.1], [5.455, 7.629, 22.106], [2.868, 5.879, 23.201], [2.866, 2.381, 23.204], [4.016, 7.629, 23.629], [6.993, 5.761, 19.422], [2.868, 9.378, 23.203], [6.86, 2.38, 21.622], [6.824, 0.63, 23.575], [4.38, 7.772, 18.488], [1.579, 10.227, 15.036], [7.165, 9.293, 15.425], [9.596, 4.312, 16.744], [5.842, 10.329, 12.224], [8.539, 7.96, 16.783], [10.121, 8.613, 15.6], [2.493, 2.259, 14.824], [2.849, 8.095, 13.744], [9.812, 0.033, 14.165], [6.866, 8.485, 13.422], [5.599, 7.393, 19.986], [3.98, 6.035, 14.88], [0.797, 5.094, 12.578], [6.62, 1.779, 15.495], [0.461, 2.452, 17.842], [8.102, 4.125, 18.985], [7.916, 6.238, 16.049]]}, "run_times": ["melt and quench of 2 cells with the learned potential PET-MAD, 64 runs (161 atoms): 3,834 to 8,552 s each on 4 vCPUs (AMD EPYC).", "r²SCAN relaxation, 128 runs (161 atoms): 103 to 1,333 s each on 16 vCPUs (AMD EPYC, Intel Xeon).", "HSE06 single point, 4 runs (161 atoms): 414 to 574 s each on 16 vCPUs (AMD EPYC)."]}